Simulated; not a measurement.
{"formula": "Rb2Cr2O7", "space_group": "P2_1/c", "property": "relaxed structure and formation energy", "method": {"name": "r²SCAN", "program": "dft", "known_error": "On oxides and halides in our tests, it missed measured formation enthalpies by 0.07 eV per atom and volumes by 1% on average. Its competing phases and elements may have used any of our builds. Put on one zero, their energies agreed within 0.13 meV per atom in nine of ten, but about one magnetic run in fifty ended in another state."}, "notes": ["The hull is built from a list of measured and predicted phases of these elements, in the same method. Most of those were relaxed by a learned potential and then loosely by DFT, which in a few left the potential's cell as it was.", "In our tests the cohesive energies of 22 transition metals missed by 0.4 eV per atom on average, and a compound carries its elements' errors in proportion.", "A label such as Rb1 counts that element's sites, in the structure's order.", "The formation energy is relative to bcc Rb, antiferromagnetic bcc Cr and O₂ molecules.", "In a chromate or an alkali metal's vanadate, the gap in r²SCAN can be too wide, as four were by 15 to 23% in our tests."], "structure": {"cell": {"a": 7.678, "b": 7.616, "c": 15.233, "beta": 116.19}, "sites": [["Rb", "4e", 0.0157, 0.1178, 0.1574], ["Rb", "4e", 0.4393, 0.7278, 0.6376], ["Cr", "4e", 0.1003, 0.1636, 0.4186], ["Cr", "4e", 0.4928, 0.2128, 0.6089], ["O", "4e", 0.0203, 0.7088, 0.5438], ["O", "4e", 0.0326, 0.5036, 0.143], ["O", "4e", 0.1713, 0.2234, 0.8508], ["O", "4e", 0.3083, 0.0816, 0.5205], ["O", "4e", 0.3608, 0.5847, 0.807], ["O", "4e", 0.3953, 0.1521, 0.1557], ["O", "4e", 0.3952, 0.6799, 0.4414]], "relaxed_in": "r²SCAN", "before_relaxation": {"source": "a measured one from the Crystallography Open Database", "space_group": "P2_1/c", "cell": {"a": 7.701, "b": 7.602, "c": 15.331, "beta": 116.75}, "sites": [["Rb", "4e", 0.0139, 0.1213, 0.1582], ["Rb", "4e", 0.4365, 0.7275, 0.6304], ["Cr", "4e", 0.1023, 0.165, 0.4208], ["Cr", "4e", 0.4949, 0.2172, 0.6128], ["O", "4e", 0.016, 0.7089, 0.5418], ["O", "4e", 0.0297, 0.5058, 0.1388], ["O", "4e", 0.1691, 0.2212, 0.852], ["O", "4e", 0.313, 0.0791, 0.5229], ["O", "4e", 0.3501, 0.5958, 0.8033], ["O", "4e", 0.392, 0.1575, 0.159], ["O", "4e", 0.3983, 0.6679, 0.4357]]}}, "values": {"formation_energy_eV_per_atom": -2.032, "energy_above_hull_meV_per_atom": 0, "cohesive_energy_eV_per_atom": 4.61, "band_gap_eV": 3.13, "gap_is_direct": true, "least_direct_gap_eV": 3.13, "density_g_per_cm3": 3.22, "volume_Å3_per_atom": 18.16, "magnetic_order": "none", "dimensions_of_bonding": 3, "is_polar": false, "nearest_neighbours_Å": {"Cr–O": 1.6, "Rb–O": 2.87}, "neighbours": {"Rb1": "9 O at 2.87 to 3.34 Å [1 more O at 3.90 Å]", "Rb2": "8 O at 2.88 to 3.14 Å [2 more O at 3.75 to 3.76 Å]", "Cr1 and Cr2": "4 O at 1.60 to 1.78 Å [CrO₄ tetrahedron, uneven bonds]", "O1, O3, O5 and O6": "1 Cr at 1.61 Å and 3 Rb at 2.89 to 3.09 Å", "O2": "1 Cr at 1.60 Å and 2 Rb at 2.95 and 3.34 Å", "O4": "2 Cr at 1.77 and 1.78 Å (125° apart) and 1 Rb at 3.14 Å", "O7": "1 Cr at 1.60 Å and 2 Rb at 2.87 and 2.88 Å"}, "shortest_distances_of_other_pairs_Å": {"Cr–Cr": 3.15, "Rb–Cr": 3.63}, "lowest_mixture_of_other_formulas": [{"formula": "Rb2Cr3O10", "space_group": "Pbca", "share_of_atoms": 0.682, "formation_energy_eV_per_atom": -1.935, "structure_is_from": "the Materials Project"}, {"formula": "Rb2CrO4", "space_group": "Pnma", "share_of_atoms": 0.318, "formation_energy_eV_per_atom": -2.148, "structure_is_from": "the Materials Project"}], "energy_above_that_mixture_meV_per_atom": -29}, "measured": ["Measured at an unlisted temperature: a = 7.701 Å, b = 7.602 Å, c = 15.331 Å and β = 116.75° (Acta Chemica Scandinavica 25, 44, 1971; COD 1527736). The relaxed volume is 0.3% smaller. In the measured cell, the relaxed fractional coordinates put every atom within 0.14 Å of its measured place.", "Measured: density 3.2 g/cm³ (monoclinic).", "Measured: volume 18.22 Å³/atom (diffraction)."], "notes_on_the_results": {"notes": ["DFT reaches this structure both by itself and after a learned potential has taken the relaxation's first steps. No distortion of lower symmetry was looked for, except any that an order of spins or orbitals brings, so the crystal may be unstable against one.", "Through its 4 O, each Cr shares a corner with 1 Cr (Cr–O–Cr 125°). That count leaves out Rb.", "Another structure of this formula, a measured one (COD 1527737) in space group C2/c, lies 1 meV per atom below the crystal, which counts as a tie, and its volume is about 2% smaller.", "The relaxed crystal is itself among the listed phases, one from the Materials Project, and the Materials Project or the COD lists a sample in its space group.", "No moments survive from a start with parallel spins.", "The band gap is direct, at a point near k = (0, 0.41, 0). Here k is in the reciprocal axes of the conventional cell."]}, "run_times": {"relaxation_and_ground_state": ["The learned potential PET-OMat, first guess at the structure, which DFT may not use (44 atoms): 22 s on 4 vCPUs (AMD EPYC).", "r²SCAN single point, 3 runs (44 atoms): from 28 s (12 k-points, spin-polarised) to 42 s (60 k-points) on 16 vCPUs (Intel Xeon), summing to 99 s.", "r²SCAN relaxation, 2 runs (44 atoms): 12 s (8 k-points, 6 steps) and 28 s (12 k-points, 7 steps) on 16 vCPUs (Intel Xeon).", "r²SCAN single point with band energies, 3 runs (44 atoms, 12 k-points): from 13 s (bands at 15 k-points) to 65 s (bands at 43 k-points) on 16 vCPUs (Intel Xeon), summing to 1.7 min.", "Together these used 65 vCPU-minutes."]}}